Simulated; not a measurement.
{"formula": "La2ScTaO7", "space_group": "Imma", "property": "relaxed structure and formation energy", "method": {"name": "r²SCAN", "program": "dft", "known_error": "On oxides and halides in our tests, it missed measured formation enthalpies by 0.07 eV per atom and volumes by 1% on average. Its competing phases and elements may have used any of our builds. Put on one zero, their energies agreed within 0.13 meV per atom in nine of ten, but about one magnetic run in fifty ended in another state."}, "notes": ["A learned potential took the relaxation's first steps, and DFT finished it. No distortion of lower symmetry was looked for, except any that an order of spins or orbitals brings, so the crystal may be unstable against one.", "The values with spin–orbit coupling rest on a further run, with no atom moved. All the others leave it out.", "The hull is built from a list of measured and predicted phases of these elements, in the same method. Most of those were relaxed by a learned potential and then loosely by DFT, which in a few left the potential's cell as it was.", "In our tests the cohesive energies of 22 transition metals missed by 0.4 eV per atom on average, and a compound carries its elements' errors in proportion.", "A label such as La1 counts that element's sites, in the structure's order.", "Our list of phases has no other structure of this formula, so none was compared.", "In a wide-gap oxide of Ti, V, Nb, Ta, Mo or W, the gap in r²SCAN is typically 0 to 15% below the measured edge of absorption, by our tests."], "values": {"formation_energy_eV_per_atom": -3.666, "energy_above_hull_meV_per_atom": 0, "cohesive_energy_eV_per_atom": 7.28, "band_gap_eV": 3.97, "gap_is_direct": false, "least_direct_gap_eV": 4.01, "density_g_per_cm3": 6.73, "volume_Å3_per_atom": 13.82, "magnetic_order": "none", "formation_energy_with_spin_orbit_eV_per_atom": -3.665, "band_gap_with_spin_orbit_eV": 3.89, "least_direct_gap_with_spin_orbit_eV": 3.9, "dimensions_of_bonding": 3, "is_polar": false, "nearest_neighbours_Å": {"Ta–O": 1.98, "Sc–O": 2.12, "La–O": 2.28}, "neighbours": {"La1": "8 O (2 at 2.34, 2 at 2.54 and 4 at 2.67 Å)", "La2": "8 O (2 at 2.28, 4 at 2.60 and 2 at 2.74 Å, the nearest two 180° apart)", "Sc": "6 O (2 at 2.12 and 4 at 2.14 Å) [ScO₆ octahedron, angles 82 to 98°]", "Ta": "6 O (4 at 1.98 and 2 at 2.01 Å) [TaO₆ octahedron, angles 85 to 95°]", "O1": "4 La (2 at 2.28 and 2 at 2.34 Å)", "O2": "2 Ta at 2.01 Å (141° apart) and 2 La at 2.74 Å", "O3": "2 Sc at 2.12 Å (125° apart) and 2 La at 2.54 Å", "O4": "1 Ta at 1.98 Å, 1 Sc at 2.14 Å (Ta–O–Sc 132°) and 2 La at 2.60 and 2.67 Å"}, "shortest_distances_of_other_pairs_Å": {"La–La": 3.76, "La–Ta": 3.76, "Sc–Sc": 3.76, "La–Sc": 3.77, "Sc–Ta": 3.77, "Ta–Ta": 3.79}, "lowest_mixture_of_other_formulas": [{"formula": "LaTaO4", "space_group": "P2_1/c", "share_of_atoms": 0.545, "formation_energy_eV_per_atom": -3.521, "structure_is_from": "the Materials Project"}, {"formula": "LaScO3", "space_group": "Pnma", "share_of_atoms": 0.455, "formation_energy_eV_per_atom": -3.833, "structure_is_from": "the Materials Project"}], "energy_above_that_mixture_meV_per_atom": -3}, "structure": {"cell": {"a": 7.511, "b": 7.59, "c": 10.667}, "sites": [["La", "4a", 0, 0, 0], ["La", "4c", 0.25, 0.25, 0.25], ["Sc", "4d", 0.25, 0.25, 0.75], ["Ta", "4b", 0, 0, 0.5], ["O", "4e", 0, 0.25, 0.1281], ["O", "4e", 0, 0.25, 0.4371], ["O", "4e", 0, 0.25, 0.8415], ["O", "16j", 0.1931, 0.0375, 0.624]], "relaxed_in": "r²SCAN", "before_relaxation": {"source": "a guess, made by putting other elements into another crystal's structure, and relaxing or resizing it with learned potentials", "space_group": "Imma", "cell": {"a": 7.503, "b": 7.574, "c": 10.664}, "sites": [["La", "4a", 0, 0, 0], ["La", "4c", 0.25, 0.25, 0.25], ["Sc", "4d", 0.25, 0.25, 0.75], ["Ta", "4b", 0, 0, 0.5], ["O", "4e", 0, 0.25, 0.1283], ["O", "4e", 0, 0.25, 0.4362], ["O", "4e", 0, 0.25, 0.8415], ["O", "16j", 0.1932, 0.0376, 0.6238]]}}, "notes_on_the_results": {"notes": ["Through its 8 O, La1 shares edges with 6 La, 4 Sc and 2 Ta. Through its 8 O, La2 shares edges with 6 La, 2 Sc and 4 Ta. Through its 6 O, Sc shares edges with 6 La, and corners with 2 Sc (Sc–O–Sc 125°) and 4 Ta. Through its 6 O, Ta shares edges with 6 La, and corners with 4 Sc and 2 Ta (Ta–O–Ta 141°).", "The formation energy is relative to double hcp La, hcp Sc (ferromagnetic in r²SCAN, unlike the real metal; the moments lower that metal by about 40 meV per Sc atom), bcc Ta and O₂ molecules.", "The relaxed crystal is itself among the listed phases, one built by analogy with a form of Sm₂ScTaO₇.", "No moments survive from a start with parallel spins.", "The band gap is indirect, from the zone-boundary point k = (0, 0, 1) to the zone-boundary point k = (0.5, 0, 0.5). The least direct gap lies at Γ. Here k is in the reciprocal axes of the conventional cell."]}, "run_times": {"relaxation_and_ground_state": ["The learned potential PET-MAD, first guess at the structure, which DFT may not use (22 atoms): 10 s on 4 vCPUs (AMD EPYC).", "r²SCAN single point, 3 runs (22 atoms): from 10 s (3×3×3 k-mesh) to 18 s (5×5×5 k-mesh) on 4 vCPUs (AMD EPYC), summing to 43 s.", "r²SCAN relaxation (22 atoms, 3×3×3 k-mesh, 4 steps): 12 s on 4 vCPUs (AMD EPYC).", "r²SCAN single point with band energies (22 atoms, 3×3×3 k-mesh, bands at 56 k-points): 10 s on 16 vCPUs (AMD EPYC).", "r²SCAN single point with band energies (22 atoms, 3×3×3 k-mesh, bands at 23 k-points): 15 s on 4 vCPUs (AMD EPYC).", "r²SCAN+SOC single point with band energies (22 atoms, 3×3×3 k-mesh, bands at 9 k-points): 16 s on 16 vCPUs (AMD EPYC).", "Together these used 12 vCPU-minutes."]}}